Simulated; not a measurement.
{"formula": "CrB2", "space_group": "P6/mmm", "property": "relaxed structure and ground state", "method": {"name": "rev-vdW-DF2", "program": "VASP 6.6.1", "in_general": "The crystal is relaxed with density functional theory in VASP, a plane-wave PAW code, using rev-vdW-DF2, a nonlocal van der Waals functional, with spin. DFT starts from a learned potential's guess (PET-MAD or PET-OMat) where that lies near the starting structure, and from the starting structure too where the guess goes far. A few collinear magnetic orders are tried wherever a moment survives, and the relaxation keeps the starting symmetry unless such an order lowers it. All this is at 0 K, for perfectly ordered crystals, without zero-point energy, spin–orbit coupling or a Hubbard U. VASP gives the energies, forces and stresses, and our own optimiser moves the atoms and the cell, with the stress corrected for the finite cutoff.", "caveats": ["This functional's exchange is a GGA's, which makes a magnetic insulator's gap far too narrow, or closes it. In our test rev-vdW-DF2 gave NiCl₂ 1.0 eV, where HSE06 gave 4.2."]}, "notes": ["This functional's exchange is a GGA's, which makes a magnetic insulator's gap far too narrow, or closes it. In our test rev-vdW-DF2 gave NiCl₂ 1.0 eV, where HSE06 gave 4.2."], "caution": "Some of these results are doubtful; see the notes after them.", "values": {"volume_Å3_per_atom": 7.63, "density_g_per_cm3": 5.34, "formation_energy_eV_per_atom": -0.347, "band_gap_eV": 0.0, "magnetic_order": "antiferromagnetic", "net_spin_moment_μB_per_formula_unit": 0.0, "largest_atomic_spin_moment_μB": 1.14}, "structure": {"cell": {"a": 2.949, "c": 3.038}, "sites": [["Cr", "1a", 0, 0, 0], ["B", "2d", "1/3", "2/3", 0.5]], "relaxed_in": "rev-vdW-DF2", "starting_structure": "a measured one from the Crystallography Open Database", "before_relaxation": {"space_group": "P6/mmm", "cell": {"a": 2.97, "c": 3.07}, "sites": [["Cr", "1a", 0, 0, 0], ["B", "2d", "1/3", "2/3", 0.5]]}}, "measured": ["Measured at an unlisted temperature: a = 2.970 Å and c = 3.070 Å (Post et al., Acta Metallurgica, 1954; COD 1510641). The relaxed volume is 2.4% smaller."], "notes_on_the_results": {"notes": ["Relaxed CrB₂: space group P6/mmm, 3 atoms in the primitive cell, 7.63 Å³ per atom, 5.34 g/cm³", "Neighbours: Cr has 12 B at 2.28 Å and 8 Cr (6 at 2.95 and 2 at 3.04 Å). B has 3 B at 1.70 Å and 6 Cr at 2.28 Å.", "Formation energy: −0.347 eV per atom, from antiferromagnetic bcc Cr (space group Im-3m) and α-rhombohedral B (space group R-3m).", "Magnetism: antiferromagnetic, with no net moment. Spins are opposed in 2/3 of the Cr–Cr pairs at 2.95 Å and in none at 3.04 Å. The spins form (110) layers 1.5 Å apart, two up and two down. The moments within atomic spheres, whose radii are about 0.4 of each atom's shortest bond and so grow with it, are Cr ±1.14 μB.", "This is the lowest state found from 13 collinear starts. On the structure relaxed from parallel spins, rougher runs with fewer k-points give the states these energies in meV per Cr, by the share of Cr–Cr pairs that are opposed: this order (2/3 at 2.95 Å, none at 3.02 Å and 1/3 at 5.11 Å), −40; 2/3 at 2.95 Å, none at 3.02 Å and 2/3 at 5.11 Å, −34; parallel, 0; 1/3 at 2.95 Å, all at 3.02 Å and 2/3 at 5.11 Å, +0.5. With each relaxed and with the full k-points, this state lies 40 meV per Cr below parallel spins. The list leaves out further states, from +9.7 up.", "By our own fit to the orders' energies, the couplings compete. So a non-collinear order, which this search leaves out, is likely to be lower.", "Band gap (rev-vdW-DF2): none, so it is a metal. The density of states at the Fermi level, averaged over about 0.1 eV, is 0.48 per eV per atom."]}, "run_times": {"this_calculation": ["VASP, rev-vdW-DF2 single point, 23 runs: from 7 s (3 atoms, 11×11×11 k-mesh, light settings) to 11 min (12 atoms, 2,000 k-points, spin-polarised) on 16 vCPUs, summing to 40 min.", "The learned potential PET-OMat, finite-difference Hessian to precondition DFT's relaxation, 11 runs: from 9 s (6 atoms) to 14 s (3 atoms) on 4 vCPUs, summing to 1.9 min.", "VASP, rev-vdW-DF2 relaxation, 11 runs (spin-polarised): from 86 s (6 atoms, 500 k-points, 3 steps) to 21 min (12 atoms, 2,000 k-points, 4 steps) on 16 vCPUs, summing to 74 min.", "VASP, rev-vdW-DF2 single point with band energies (12 atoms, 2,000 k-points, bands at 232 k-points, spin-polarised): 10 min on 16 vCPUs (Intel Xeon).", "Together these used 33 vCPU-hours."]}}